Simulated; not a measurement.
{"formula": "CaAl2C2", "space_group": "P-3m1", "property": "Seebeck coefficient against doping and temperature", "of": {"carriers": "holes"}, "method": {"name": "Boltzmann equation at a constant relaxation time, on r²SCAN's bands with spin–orbit coupling", "program": "The DFT code and BoltzTraP2 26.3.1", "known_error": "In our only tests with gaps over 1 eV in r²SCAN, on three oxides and TiCoSb, whose gaps reach 2.2 eV, it fell short of all 14 measured coefficients, typically by a third."}, "notes": ["BoltzTraP2 interpolated the bands from 437 k-points that symmetry leaves distinct, and misses further points near the edges by about 1 meV.", "Each mass is that of one parabolic band with as many holes and the same conductivity or Seebeck coefficient. Those are of the holes alone, and count the undoped crystal's own among them.", "The values without an axis are for grains of all orientations side by side.", "While one sign of carrier conducts, the coefficient depends on how the relaxation time changes with energy, and not on its length. The second set of values has scattering in proportion to the density of states, which in doped crystals missed measurements by more, nearly always falling short, and sometimes had the wrong sign.", "Doping only moves the Fermi level in the static crystal's bands, which is crude at 10²¹ per cm³. Phonon drag and polarons are left out, and whether the crystal can be so doped or so heated isn't calculated.", "The remaining notes are on the crystal's structure and ground state.", "The gap in r²SCAN is typically 20 to 30% too narrow, by our tests."], "caution": "Some of these results are doubtful; see the notes after them.", "values": {"net_doping_per_cm3": [1e+18, 1e+19, 1e+20, 1e+21], "seebeck_coefficient_microvolt_per_K": {"300 K": [568, 372, 192, 78], "600 K": [688, 490, 298, 134], "900 K": [606, 551, 357, 176]}, "seebeck_coefficient_with_scattering_by_density_of_states_microvolt_per_K": {"300 K": [491, 296, 118, 46], "600 K": [601, 404, 215, 82], "900 K": [385, 469, 279, 116]}, "seebeck_coefficient_by_axis_microvolt_per_K": {"a": {"300 K": [558, 362, 179, 71], "600 K": [673, 475, 284, 129], "900 K": [553, 542, 349, 175]}, "c": {"300 K": [606, 411, 236, 90], "600 K": [724, 526, 330, 142], "900 K": [723, 569, 371, 177]}}, "conductivity_over_relaxation_time_1e18_per_ohm_m_s": {"300 K": [0.036, 0.36, 3.5, 30], "600 K": [0.032, 0.32, 3.1, 29], "900 K": [0.033, 0.29, 2.9, 27]}, "conductivity_over_relaxation_time_by_axis_1e18_per_ohm_m_s": {"a": {"300 K": [0.043, 0.43, 4.0, 28], "600 K": [0.034, 0.34, 3.3, 27], "900 K": [0.034, 0.29, 2.9, 26]}, "c": {"300 K": [0.023, 0.23, 2.4, 33], "600 K": [0.028, 0.28, 2.9, 32], "900 K": [0.031, 0.29, 2.9, 30]}}, "undoped_seebeck_coefficient_microvolt_per_K": {"600 K": -379, "900 K": -283}, "undoped_seebeck_coefficient_with_scattering_by_density_of_states_microvolt_per_K": {"600 K": -655, "900 K": -514}, "undoped_seebeck_coefficient_by_axis_microvolt_per_K": {"a": {"600 K": -507, "900 K": -389}, "c": {"600 K": 334, "900 K": 252}}, "undoped_conductivity_over_relaxation_time_1e18_per_ohm_m_s": {"600 K": 0.00028, "900 K": 0.02}, "undoped_conductivity_over_relaxation_time_by_axis_1e18_per_ohm_m_s": {"a": {"600 K": 0.00035, "900 K": 0.025}, "c": {"600 K": 0.00013, "900 K": 0.0098}}, "undoped_carriers_of_each_sign_per_cm3": {"600 K": 2800000000000000.0, "900 K": 2.1e+17}, "fermi_level_below_the_valence_band_top_eV": {"300 K": [-0.1, -0.04, 0.03, 0.16], "600 K": [-0.27, -0.15, -0.02, 0.14], "900 K": [-0.46, -0.29, -0.1, 0.11]}, "conductivity_mass_in_electron_masses": {"300 K": [0.77, 0.78, 0.81, 0.95], "600 K": [0.88, 0.88, 0.9, 0.98], "900 K": [0.97, 0.97, 0.97, 1.0]}, "seebeck_mass_in_electron_masses": {"300 K": [1.8, 1.8, 1.9, 2.7], "600 K": [2.3, 2.3, 2.3, 2.6], "900 K": [2.4, 2.5, 2.5, 2.6]}, "highest_power_factor_over_relaxation_time_1e10_W_per_m_K2_s": {"300 K": 18, "600 K": 51, "900 K": 83}, "doping_at_that_power_factor_per_cm3": {"300 K": 8e+20, "600 K": 1e+21, "900 K": 1e+21}, "seebeck_coefficient_at_that_power_factor_microvolt_per_K": {"300 K": 88, "600 K": 134, "900 K": 176}, "with_a_coefficient_of_at_least_100_microvolt_per_K": {"highest_power_factor_over_relaxation_time_1e10_W_per_m_K2_s": {"300 K": 18}, "doping_at_that_power_factor_per_cm3": {"300 K": 6e+20}, "seebeck_coefficient_at_that_power_factor_microvolt_per_K": {"300 K": 100}}, "gap_of_these_bands_eV": 1.12}, "structure": {"cell": {"a": 3.461, "c": 6.248}, "sites": [["Ca", "1a", 0, 0, 0], ["Al", "2d", "1/3", "2/3", 0.3651], ["C", "2d", "1/3", "2/3", 0.7108]], "relaxed_in": "r²SCAN", "starting_structure": "a calculated one from the Open Quantum Materials Database"}, "ground_state": {"method": "r²SCAN", "program": "dft", "energy_above_hull_meV_per_atom": 0, "magnetic_order": "none"}, "notes_on_the_results": {"notes": ["The undoped crystal's own electrons and holes change the coefficient by 10 μV/K or more up to 10¹⁸ per cm³ at 900 K, and the second set's often at heavier doping and lower temperature too. Those values hang on the gap, and on giving electrons and holes the same relaxation time. r²SCAN usually makes a gap too narrow. HSE06 gives these bands a gap of 1.59 eV.", "The bands have a gap of 1.12 eV, against a gap of 1.12 eV without spin–orbit coupling.", "Within 0.3 eV of their top, the valence bands have maxima at Γ (one valley, shared by 2 bands) and at a point near k = (0.08, 0, 0.02) (6 valleys, 0.13 eV lower). Here k is in the reciprocal axes of the conventional cell. Valleys with a barrier of under 15 meV between them count as one.", "The undoped values hang on the gap, and the coefficient above all on the assumption that electrons and holes have the same relaxation time. At 600 K they hold only for a perfect crystal, since a real one's defects can outnumber so few carriers. At 600 K the coefficient can be tens of μV/K off, since the sums count no state over 18 kT from the Fermi level. At 300 K the gap is too wide for the sums to give them.", "The highest power factor is sought among the dopings of 10¹⁷ to 10²¹ per cm³ that give the coefficient the carriers' own sign, and leave the Fermi level within 0.5 eV of the gap. At 600 and 900 K it is still rising at one of those limits. At 300 K its coefficient is under 100 μV/K in size, so the carriers' own conduction of heat would leave a poor thermoelectric."]}, "run_times": {"this_property": ["r²SCAN+SOC single point with band energies (5 atoms, 196 k-points, bands at 84 k-points): 11 s on 4 vCPUs (AMD EPYC).", "r²SCAN+SOC single point with band energies, 2 runs (5 atoms, 196 k-points): 5 s (bands at 195 k-points) and 6 s (bands at 198 k-points) on 16 vCPUs (AMD EPYC).", "BoltzTraP2, band interpolation and Boltzmann transport (5 atoms, 6 bands, 437 irreducible k-points): 9 s on 4 vCPUs (AMD EPYC).", "BoltzTraP2, band interpolation and search for valleys (5 atoms, 6 bands, 437 irreducible k-points): 7 s on 4 vCPUs (AMD EPYC).", "Together these used 4.7 vCPU-minutes."]}}